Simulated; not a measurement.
{"formula": "Ca12Zn5In", "space_group": "Immm", "property": "surface energy and work function", "of": {"face": "(0 1 1)", "terminations": ["Ca, with Zn at 0.40 Å beneath it as cut", "Zn, with 2 Ca at 0.47 Å beneath it as cut"]}, "method": {"name": "r²SCAN on a slab", "program": "dft", "known_error": "In our r²SCAN tests on four faces of Fe and Ni, work functions were 0.25 to 1.0 eV too low, and Fe's mean surface energy matched measurement; other magnets' are untested."}, "notes": ["The slab was started in the crystal's magnetic order, and no other was tried at the face.", "The surface stress is rough: in our test on one face of a metal, it went from 0.8 to 1.9 N/m with the mesh and the thickness.", "The cut breaks 20.1 Ca–Ca (3.71 to 4.08 Å), 12.1 Ca–Zn (3.10 to 3.56 Å), 1.3 Ca–In (3.42 Å) and 1.3 Zn–Zn (2.56 Å) bonds per nm², for the two new faces together.", "The slab's two sides differ, so its energy and stress are their means, and any pair of numbers is in the order of the terminations.", "The slab is bare and stoichiometric. A learned potential (PET-OMat) chose its cut and starting positions, from which r²SCAN relaxed it, with its middle held. A reconstruction may have been missed, and no other thickness was tried.", "The remaining notes are on the crystal's structure and ground state.", "r²SCAN can give a metal moments that are too large, or that the real one lacks, and can choose the wrong order."], "caution": "Some of these results are doubtful; see the notes after them.", "structure": {"cell": {"a": 9.938, "b": 10.338, "c": 10.879}, "sites": [["Ca", "8l", 0, 0.1891, 0.2424], ["Ca", "8m", 0.3018, 0, 0.3327], ["Ca", "8n", 0.2792, 0.1808, 0], ["Zn", "2a", 0, 0, 0], ["Zn", "4g", 0, 0.3471, 0], ["Zn", "4j", 0.5, 0, 0.1178], ["In", "2c", 0.5, 0.5, 0]], "relaxed_in": "r²SCAN", "starting_structure": "a calculated one from the Alexandria database", "slab": {"atoms": 36, "thickness_A": 15.0, "surface_cell": {"a": 9.0, "b": 9.0, "gamma": 113.0}}}, "values": {"mean_surface_energy_J_per_m2": 0.65, "work_function_eV": [2.73, 2.93], "mean_tensile_surface_stress_averaged_over_directions_N_per_m": 0.2, "outer_atoms_move_out_from_slab_middle_A": [{"Ca": -0.08}, {"Zn": -0.5}]}, "ground_state": {"method": "r²SCAN", "program": "dft", "energy_above_hull_meV_per_atom": 14, "magnetic_order": "ferromagnetic", "kind_of_order_is_decided_in_this_method": false}, "notes_on_the_results": {"notes": ["Relaxing forms new Zn–Zn bonds of 2.51 Å in place of severed ones.", "It moves Zn atoms by up to 1.1 Å, so the values are of a face that has rearranged, and may no longer end as it was cut.", "Another cut of this face gives 0.64 J/m², as the mean of its two sides.", "Another cut of this face gives 0.68 J/m².", "The remaining notes are on the crystal's structure and ground state.", "The magnetic order is undecided, since no order with opposed spins was tried."]}, "run_times": {"this_property": ["The learned potential PET-OMat, first guess at the structure, which DFT may not use (18 atoms): 9 s on 4 vCPUs (AMD EPYC).", "The learned potential PET-OMat, screening and relaxations of candidate slabs, 3 runs (at most 96 atoms): from 83 s (1 face) to 3.5 min (13 faces) on 16 vCPUs, summing to 7.0 min.", "r²SCAN relaxation in a fixed cell, 7 runs (spin-polarised, cell with vacuum): from 4.2 min (54 atoms, 16 k-points, 5 steps) to 28 min (72 atoms, 15 k-points, 7 steps) on 16 vCPUs, summing to 1.7 h.", "r²SCAN single point, 11 runs (spin-polarised): from 3.3 min (18 atoms, 441 k-points) to 47 min (72 atoms, 28 k-points, cell with vacuum) on 16 vCPUs, summing to 2.4 h.", "Together these used 67 vCPU-hours.", "These runs were for 6 cuts of its faces together."]}}